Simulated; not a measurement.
{"formula": "Bi2Te3", "space_group": "R-3m", "property": "the gap in a hybrid made for molecules, with unscreened exchange at long range", "method": {"name": "a long-range corrected hybrid, starting from the crystal as relaxed in r²SCAN+rVV10", "program": "dft", "settings": {"hybrid": "CAM-B3LYP"}, "run_in": "CAM-B3LYP", "as_run": ["The DFT code calculated the crystal as relaxed in r²SCAN+rVV10, with no atom moved, in CAM-B3LYP, which has 19% exact exchange at short range and 65% at long range, with parameters fitted to molecules."], "in_general": "CAM-B3LYP (Yanai et al., 2004) and LC-ωPBE (Vydrov and Scuseria, 2006) lack a crystal's screening. Spin–orbit coupling and zero-point motion are left out. Allowing for those, in our tests CAM-B3LYP's gaps were 1 to 3 eV too wide in semiconductors and main-group oxides, and LC-ωPBE's 4 to 5, reaching 5 and 7 with partly filled d shells. CAM-B3LYP was within about 1 eV in alkali halides and alkaline-earth fluorides. The DFT code gives the levels and the moments. Our own scripts find the band edges, taking levels between the k-mesh's points from a like hybrid of shorter range.", "caveats": ["Spin–orbit coupling, which is left out, may narrow this gap. In our tests on 266 insulators with bismuth, pooled over methods from PBE and r²SCAN to hybrids and G₀W₀, it took 0.45 eV off the gap in the median, and up to 1.7."]}, "notes": ["The DFT code calculated the crystal as relaxed in r²SCAN+rVV10, with no atom moved, in CAM-B3LYP, which has 19% exact exchange at short range and 65% at long range, with parameters fitted to molecules."], "values": {"band_gap_by_CAM-B3LYP_in_eV": 2.87}, "structure": {"cell": {"a": 4.393, "c": 31.47}, "sites": [["Bi", "6c", 0, 0, 0.3982], ["Te", "3a", 0, 0, 0], ["Te", "6c", 0, 0, 0.2141]], "relaxed_in": "r²SCAN+rVV10", "starting_structure": "a measured one from the Crystallography Open Database"}, "notes_on_the_results": {"notes": ["Band gap (CAM-B3LYP): 2.87 eV, direct, at Γ. Spin–orbit coupling, which is left out, may narrow this gap. In our tests on 266 insulators with bismuth, pooled over methods from PBE and r²SCAN to hybrids and G₀W₀, it took 0.45 eV off the gap in the median, and up to 1.7. r²SCAN+rVV10's own gap is 0.70 eV, and direct."]}, "run_times": {"this_calculation": ["CAM-B3LYP single point (5 atoms, 100 k-points): 26 s on 16 vCPUs (Intel Xeon).", "The DFT code, double-range-separated hybrid single point with band energies (5 atoms, 100 k-points, bands at 6 k-points): 1.8 min on 16 vCPUs (AMD EPYC).", "Together these used 36 vCPU-minutes."]}}